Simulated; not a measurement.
{"formula": "C6H17Cl3GeO2P2", "space_group": "P-1", "property": "refractive index and optical absorption", "method": {"name": "r²SCAN+rVV10 by independent particles, moved to HSE06's gap, without excitons, local fields, phonons or spin–orbit coupling", "program": "dft", "known_error": "In our tests on three crystals of molecules or rare-gas atoms the refractive index was 6 to 9% too high, partly because their relaxed cells are denser than the measured ones."}, "notes": ["The onsets rest on HSE06's gap, which is too narrow in such crystals, and leave out excitons, which lower a real edge and so take back much of that error, or reverse it. In our two tests, that gap lay 0.3 and 0.4 eV above the measured edge of absorption.", "If this is a halide perovskite, its gap with the coupling is far too narrow: in our tests by 0.5 eV with germanium, and in static cubic cells by 1.1 to 2.1 with tin and 1.5 with lead.", "The remaining notes are on the crystal's structure and ground state.", "In a crystal of molecules, the gap in r²SCAN+rVV10 was typically 35 to 45% narrower than by G₀W₀ in our tests."], "values": {"refractive_index_at_long_wavelengths": 1.7, "electronic_permittivity": 2.9, "refractive_index_at_589_nm": 1.74, "refractive_index_at_589_nm_by_polarisation": {"at 29° from b": 1.71, "at 40° from c": 1.72, "at 31° from a": 1.78}, "birefringence_at_long_wavelengths": 0.059, "birefringence_at_589_nm": 0.077, "abbe_number": 30, "onset_of_direct_absorption_at_1_per_μm_eV": 4.67, "onset_above_band_gap_eV": 0.03, "onset_of_direct_absorption_at_10_per_μm_eV": 4.67, "direct_absorption_at_589_nm_per_μm": 0, "efficiency_of_an_ideal_solar_cell_0.5_μm_thick_by_direct_absorption_percent": 0.0}, "structure": {"cell": {"a": 8.88, "b": 9.217, "c": 11.095, "alpha": 66.74, "beta": 89.23, "gamma": 60.64}, "sites": [["Ge", "2i", 0.1757, 0.4198, 0.0901], ["H", "2i", -0.0242, 0.9535, 0.6633], ["H", "2i", 0.0167, 0.122, 0.5455], ["H", "2i", 0.065, 0.8346, 0.9483], ["H", "2i", 0.0768, 0.4198, 0.6204], ["H", "2i", 0.168, 0.6702, 0.3308], ["H", "2i", 0.1642, 0.2878, 0.5289], ["H", "2i", 0.1828, 0.9107, 1.0105], ["H", "2i", 0.1969, 0.8897, 0.6471], ["H", "2i", 0.2809, 0.1459, 0.8353], ["H", "2i", 0.2901, 0.7571, 0.9367], ["H", "2i", 0.3136, 0.4733, 0.7539], ["H", "2i", 0.3796, 0.006, 0.7516], ["H", "2i", 0.3613, 0.7661, 0.4655], ["H", "2i", 0.4, 0.9395, 0.3538], ["H", "2i", 0.4923, 0.2377, 0.8155], ["H", "2i", 0.4961, 0.1836, 0.4704], ["H", "2i", 0.4777, 0.5789, 0.2892], ["C", "2i", 0.068, 1.0019, 0.644], ["C", "2i", 0.164, 0.8739, 0.9323], ["C", "2i", 0.1956, 0.3028, 0.6168], ["C", "2i", 0.2574, 0.1266, 0.7477], ["C", "2i", 0.4281, 0.3757, 0.7303], ["C", "2i", 0.4593, 0.8063, 0.4436], ["P", "2i", 0.0928, 0.0653, 0.7715], ["P", "2i", 0.3558, 0.3721, 0.5825], ["O", "2i", 0.0866, 0.7689, 0.2341], ["O", "2i", 0.2734, 0.562, 0.4632], ["Cl", "2i", 0.0802, 0.3259, 0.2859], ["Cl", "2i", 0.2833, 0.1454, 0.0716], ["Cl", "2i", 0.4436, 0.3506, 0.1939]], "relaxed_in": "r²SCAN+rVV10", "starting_structure": "a measured one from the Crystallography Open Database"}, "ground_state": {"method": "r²SCAN+rVV10", "program": "dft", "energy_above_hull_meV_per_atom": 10, "magnetic_order": "none"}, "notes_on_the_results": {"notes": ["Every transition is moved up by 0.59 eV, which makes the least direct gap 4.67 eV, as in HSE06. The band gap in HSE06 is 4.64 eV, and without phonons nothing is absorbed between the two.", "The transition across r²SCAN+rVV10's least direct gap, at Γ, is allowed: its Kane energy 2|p|²/m is 2.50 eV, as a mean over polarisations.", "Some polarisation reaches 1 per μm at 4.67 eV, and at 5.43 eV all of them do, a spread of 0.76 eV. The first polarisation lies at 31° from a and the last at 47° from a, 17° apart. In between, the strongest absorption falls back to 0.32 per μm, at 5.13 eV.", "Up to 12 eV, the mean ε₂, smoothed by 0.1 eV, has 5 peaks, of which the lowest in energy and the most prominent are 3.2 at 4.7 eV, 1.4 at 5.5 eV, 1.2 at 7.0 eV and 3.1 at 8.8 eV."]}, "run_times": {"this_property": ["HSE06 single point with band energies (62 atoms, 12 k-points, bands at 6 k-points): 59 s on 32 vCPUs (Intel Xeon).", "r²SCAN+rVV10 single point with independent-particle optics (62 atoms, 36 k-points, 260 bands, k·p interpolation between the k-points): 82 s on 16 vCPUs (Intel Xeon).", "r²SCAN+rVV10 single point with independent-particle optics (62 atoms, 36 k-points, 1 k-point for the optics, 98 empty bands): 26 s on 16 vCPUs (AMD EPYC).", "Together these used 60 vCPU-minutes."]}}